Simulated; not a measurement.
{"formula": "BaPt3As", "space_group": "Cmcm", "property": "electric field gradients and quadrupole couplings", "method": {"name": "r²SCAN", "program": "dft", "known_error": "In our tests on 74 crystals, 83 quadrupole couplings of various elements lay typically 10% from the measured ones, and within 25% four times in five, though small ones can be far off."}, "notes": ["The gradients are for atoms at rest. Vzz is the tensor's principal value of largest size. A coupling is the size of eQVzz/h, for the isotope's tabulated quadrupole moment Q (Stone, IAEA, INDC(NDS)-0833, 2021). A site's number counts its element's sites in the structure's order.", "Spin–orbit coupling is left out, which can move the gradients at and beside Pt. In our tests it moved some heavy elements' by next to nothing, and Bi's in Bi₂Se₃ by over half."], "caution": "Some of these results are doubtful; see the notes after them.", "values": {"sites": {"Ba": {"Vzz_1e21_V_per_m2": 1.39, "asymmetry": 0.83, "isotope": "137Ba", "quadrupole_coupling_size_MHz": 7.93, "highest_NQR_line_MHz": 4.39}, "Pt1": {"Vzz_1e21_V_per_m2": null}, "Pt2": {"Vzz_1e21_V_per_m2": null}, "As": {"Vzz_1e21_V_per_m2": -6.46, "asymmetry": 0.81, "Vzz_axis": "along b (towards a neighbouring Pt)", "isotope": "75As", "quadrupole_coupling_size_MHz": 48.6, "highest_NQR_line_MHz": 26.8}}}, "structure": {"cell": {"a": 6.388, "b": 10.764, "c": 5.929}, "sites": [["Ba", "4c", 0, 0.2411, 0.25], ["Pt", "4c", 0, 0.685, 0.25], ["Pt", "8e", 0.2839, 0, 0], ["As", "4c", 0, 0.9096, 0.25]], "relaxed_in": "r²SCAN", "starting_structure": "a calculated one from the Alexandria database"}, "ground_state": {"method": "r²SCAN", "program": "dft", "energy_above_hull_meV_per_atom": 65, "magnetic_order": "none"}, "notes_on_the_results": {"notes": ["In 10²¹ V/m², Vzz comes out as −20.5 (asymmetry 0.61) at Pt1 and +16.1 (asymmetry 0.23) at Pt2. That isn't given as a value, since it's what is left of large parts that cancel, on which our codes have disagreed.", "By Löwdin's projections, As's p orbital along the axis of Vzz holds 1.18 electrons, and the two across it 1.12 each on average. These counts move charge from anions to cations, so they compare only between sites with like neighbours, and to about 0.03 electron. In our tests an imbalance of under 0.2 electron followed the gradient poorly.", "At Ba, a coarser mesh of k-points may change the gradient by up to a quarter, or by 0.04 × 10²¹ V/m² where it is small.", "Where the asymmetry is near 1, Vzz's sign and axis say little."]}, "run_times": {"this_property": ["r²SCAN single point with electric field gradients, 2 runs (10 atoms): 29 s (900 k-points) and 71 s (2,000 k-points) on 16 vCPUs (Intel Xeon).", "r²SCAN single point (10 atoms, 448 k-points): 76 s on 4 vCPUs (Intel Xeon).", "Together these used 32 vCPU-minutes."]}}